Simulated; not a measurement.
{"formula": "Cr2Se2IBr", "space_group": "Pmm2", "property": "one free layer's structure and bands, and the energy to peel it off the crystal", "method": {"name": "r²SCAN+rVV10, with HSE06 for the gap that is marked so", "program": "dft", "known_error": "Layers with moments or a Hubbard U are all but untested against measurement, and in our tests of r²SCAN+rVV10 on others its exfoliation energies lay within the wide scatter of measurements for three crystals and 35% under the one measurement for a fourth, the gaps of 11 monolayers were on average a fifth narrower than tunnelling spectra give on a substrate (which itself narrows them), and the ionisation energies of three dichalcogenides were within 0.15 eV of the usual values on a substrate, so that with the narrow gaps their affinities came out 0.4 to 0.6 eV too large, while wide-gap BN's ionisation energy was 1.5 eV too small. Those tests were all without HSE06."}, "notes": ["A layer's two faces differ, and the crystal's layers all point one way, so the free layer's energy includes that of the field across it, which the crystal lacks.", "X lies along the layer's a, and Y along its b.", "The layer is polar, so its ionisation energies and affinities are for its lower face and then its upper one, by the heights in its structure.", "The layer's other figures leave out spin–orbit coupling.", "The free layer keeps the order of spins that it has within the crystal, and no other was tried.", "The shortest contact between the crystal's layers is I–Br.", "The layer was relaxed with about 14 Å of vacuum between its images, keeping its symmetry, and wasn't tested for distortions or unstable vibrations. Its cell is converged to about 0.3% by its stress, with any steps made between relaxations in fixed cells.", "The space group and the ground state are the bulk crystal's, as are the sizes of the errors in the later notes, though their warnings about the method hold for the layer too.", "The remaining notes are on the crystal's structure and ground state.", "The ground state's two gaps alone don't show whether spin–orbit coupling has inverted the bands.", "Without a U, the gap in r²SCAN+rVV10 of a compound with moments on an open d shell can be several times too narrow.", "With spin–orbit coupling a gap in r²SCAN+rVV10 is usually too narrow, unless the bands are inverted, so it needn't be nearer the real one than the gap without.", "r²SCAN+rVV10 can choose the wrong magnetic order, or give one to a crystal that really has none."], "caution": "Some of these results are doubtful; see the notes after them.", "values": {"exfoliation_energy_meV_per_Å2": 15.6, "exfoliation_energy_meV_per_atom": 48, "layer_band_gap_eV": 0.56, "layer_gap_is_direct": false, "layer_least_direct_gap_within_one_spin_eV": 0.67, "layer_valence_top_at": "Γ", "layer_conduction_bottom_at": "X", "layer_band_gap_hse06_eV": 1.09, "layer_band_gap_with_spin_orbit_eV": 0.43, "layer_ionisation_energy_eV": [6.27, 5.86], "layer_electron_affinity_eV": [5.7, 5.3], "layer_step_in_vacuum_level_eV": 0.41, "layer_magnetic_order": "ferromagnetic", "layer_net_moment_μB_per_formula_unit": 6.0, "layer_thickness_between_outermost_nuclei_Å": 5.86, "layer_strain_when_freed_percent": {"least": -0.3, "greatest": -0.2}, "layer_spacing_in_the_crystal_Å": 8.26, "shortest_contact_between_layers_Å": 3.96}, "structure": {"free_layer": {"layer_group_in_its_standard_setting": "pmm2", "cell": {"a": 3.686, "b": 5.002, "gamma": 90.0}, "columns": ["element", "x", "y", "height_Å", "moment_within_its_sphere_μB"], "atoms": [["Cr", 0.0, 0.0, -1.195, 2.93], ["Cr", 0.5, 0.5, 0.951, 2.9], ["Se", 0.0, 0.5, -0.761, -0.15], ["Se", 0.5, 0.0, 0.526, -0.16], ["I", 0.0, 0.5, 2.93, -0.03], ["Br", 0.5, 0.0, -2.93, -0.01]], "relaxed_in": "r²SCAN+rVV10"}, "bulk_crystal": {"cell": {"a": 3.696, "b": 5.013, "c": 8.259}, "sites": [["Cr", "1a", 0, 0, 0], ["Cr", "1d", 0.5, 0.5, 0.2571], ["Se", "1b", 0, 0.5, 0.0497], ["Se", "1c", 0.5, 0, 0.2077], ["I", "1b", 0, 0.5, 0.4948], ["Br", "1c", 0.5, 0, 0.7902]], "relaxed_in": "r²SCAN+rVV10", "starting_structure": "a calculated one, made by putting other elements into a structure from the Materials Project or the Crystallography Open Database and relaxing it with the learned potential PET-OMat"}}, "ground_state": {"method": "r²SCAN+rVV10", "program": "dft", "energy_above_hull_meV_per_atom": 11, "magnetic_order": "ferromagnetic", "kind_of_order_is_decided_in_this_method": false}, "notes_on_the_results": {"notes": ["The edges of the layer's gap belong to opposite spins.", "Where the edges lie is less sure than the gap, since other valleys may come close.", "In HSE06, by the DFT code, at the same positions and without spin–orbit coupling or a dipole correction, the layer's gap is 1.09 eV. The crystal's gap in HSE06 is 0.96 eV.", "In the DFT code's r²SCAN+rVV10, with no dipole correction, the layer's gap is 0.43 eV with spin–orbit coupling and 0.56 eV without. The run with the coupling was started with the spins along the layer's normal.", "The remaining notes are on the crystal's structure and ground state.", "The magnetic order is undecided, since the lowest states are too close to rank with confidence.", "The gap depends on the order: in r²SCAN+rVV10 and on the same k-points, another state, with opposed spins and no net moment, has a gap that is 0.10 eV wider."]}, "run_times": {"this_property": ["r²SCAN+rVV10 single point, 3 runs (6 atoms, spin-polarised): from 29 s (54 k-points, cell with vacuum) to 36 s (270 k-points) on 4 vCPUs (Intel Xeon), summing to 94 s.", "r²SCAN+rVV10 single point, 2 runs (6 atoms, 270 k-points, spin-polarised): 13 to 17 s each on 16 vCPUs (Intel Xeon).", "r²SCAN+rVV10 relaxation in a fixed cell, 4 runs (6 atoms, 54 k-points, spin-polarised, cell with vacuum, 4 steps): 14 to 21 s each on 16 vCPUs (Intel Xeon), summing to 70 s.", "r²SCAN+rVV10 single point with band energies, 2 runs (6 atoms, 54 k-points, bands at 95 k-points, spin-polarised, cell with vacuum): 19 to 20 s each on 16 vCPUs.", "r²SCAN+rVV10 single point with band energies, 3 runs (6 atoms, spin-polarised, cell with vacuum): from 33 s (54 k-points, bands at 15 k-points) to 37 s (32 k-points, bands at 16 k-points) on 4 vCPUs (Intel Xeon), summing to 1.8 min.", "HSE06 single point with band energies, 3 runs (6 atoms, spin-polarised): from 43 s to 51 s (both of those: 64 k-points, bands at 2 k-points) on 16 vCPUs (Intel Xeon), summing to 2.4 min.", "PBEsol+U single point, 6 runs (6 atoms, 16 k-points, spin-polarised): 6 to 10 s each on 4 vCPUs (Intel Xeon), summing to 54 s.", "PBEsol+U search for the lowest filling of the orbitals (6 atoms, 16 k-points, spin-polarised, light settings): 12 s on 4 vCPUs (Intel Xeon).", "r²SCAN+rVV10+SOC single point with band energies, 2 runs (6 atoms, 32 k-points, cell with vacuum): 15 s (with a search for the band edges over many further k-points) and 23 s (bands at 16 k-points) on 16 vCPUs (Intel Xeon).", "Together these used 1.7 vCPU-hours."]}}